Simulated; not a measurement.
{"formula": "ZrW2O8", "space_group": "P-3m1", "property": "Seebeck coefficient against doping and temperature", "of": {"carriers": "electrons"}, "method": {"name": "Boltzmann equation at a constant relaxation time, on HSE06's bands with spin–orbit coupling, as our own script fitted them to its levels and r²SCAN's", "program": "The DFT code and BoltzTraP2 26.3.1", "known_error": "In our only tests with gaps over 1 eV in r²SCAN, on three oxides and TiCoSb, whose gaps reach 2.2 eV, it fell short of all 14 measured coefficients, typically by a third."}, "notes": ["BoltzTraP2 interpolated the bands from 116 k-points that symmetry leaves distinct, and misses further points near the edges by about 1 meV.", "Each mass is that of one parabolic band with as many electrons and the same conductivity or Seebeck coefficient.", "While one sign of carrier conducts, the coefficient depends on how the relaxation time changes with energy, and not on its length. The second set of values has scattering in proportion to the density of states, which in doped crystals missed measurements by more, nearly always falling short, and sometimes had the wrong sign.", "Doping only moves the Fermi level in the static crystal's bands, which is crude at 10²¹ per cm³. Phonon drag and polarons are left out, and whether the crystal can be so doped or so heated isn't calculated.", "The remaining notes are on the crystal's structure and ground state.", "In a wide-gap oxide of Ti, V, Nb, Ta, Mo or W, the gap in r²SCAN+rVV10 is typically 0 to 15% below the measured edge of absorption, by our tests."], "caution": "Some of these results are doubtful; see the notes after them.", "structure": {"cell": {"a": 5.955, "c": 5.417}, "sites": [["Zr", "1a", 0, 0, 0], ["W", "2d", "1/3", "2/3", 0.3132], ["O", "2d", "1/3", "2/3", 0.631], ["O", "6i", 0.1675, 0.8325, 0.2133]], "relaxed_in": "r²SCAN+rVV10", "starting_structure": "a calculated one from the Alexandria database"}, "values": {"net_doping_per_cm3": [1e+18, 1e+19, 1e+20, 1e+21], "seebeck_coefficient_microvolt_per_K": {"300 K": [-510, -315, -147, -59], "600 K": [-634, -436, -250, -106], "900 K": [-703, -506, -312, -143]}, "seebeck_coefficient_with_scattering_by_density_of_states_microvolt_per_K": {"300 K": [-441, -248, -80, -31], "600 K": [-543, -346, -162, -55], "900 K": [-611, -414, -223, -80]}, "seebeck_coefficient_by_axis_microvolt_per_K": {"a": {"300 K": [-511, -316, -149, -60], "600 K": [-636, -439, -253, -108], "900 K": [-706, -508, -315, -144]}, "c": {"300 K": [-491, -295, -120, -14], "600 K": [-581, -384, -194, -39], "900 K": [-635, -437, -242, -71]}}, "conductivity_over_relaxation_time_1e18_per_ohm_m_s": {"300 K": [0.033, 0.33, 3.1, 25], "600 K": [0.029, 0.29, 2.8, 24], "900 K": [0.026, 0.26, 2.5, 23]}, "conductivity_over_relaxation_time_by_axis_1e18_per_ohm_m_s": {"a": {"300 K": [0.047, 0.46, 4.4, 37], "600 K": [0.042, 0.41, 4.0, 36], "900 K": [0.038, 0.38, 3.7, 33]}, "c": {"300 K": [0.0062, 0.061, 0.52, 1.9], "600 K": [0.0042, 0.041, 0.36, 1.7], "900 K": [0.0028, 0.028, 0.25, 1.4]}}, "fermi_level_above_the_conduction_band_bottom_eV": {"300 K": [-0.09, -0.02, 0.06, 0.22], "600 K": [-0.24, -0.12, 0.01, 0.21], "900 K": [-0.42, -0.24, -0.06, 0.18]}, "conductivity_mass_in_electron_masses": {"300 K": [0.85, 0.85, 0.91, 1.1], "600 K": [0.97, 0.97, 1.0, 1.2], "900 K": [1.1, 1.1, 1.1, 1.2]}, "seebeck_mass_in_electron_masses": {"300 K": [1.1, 1.1, 1.3, 2.0], "600 K": [1.5, 1.5, 1.6, 1.9], "900 K": [1.7, 1.7, 1.7, 1.9]}, "highest_power_factor_over_relaxation_time_1e10_W_per_m_K2_s": {"300 K": 9.4, "600 K": 28, "900 K": 46}, "doping_at_that_power_factor_per_cm3": {"300 K": 6e+20, "600 K": 7e+20, "900 K": 9e+20}, "seebeck_coefficient_at_that_power_factor_microvolt_per_K": {"300 K": -78, "600 K": -123, "900 K": -148}, "with_a_coefficient_of_at_least_100_microvolt_per_K": {"highest_power_factor_over_relaxation_time_1e10_W_per_m_K2_s": {"300 K": 8.5}, "doping_at_that_power_factor_per_cm3": {"300 K": 3e+20}, "seebeck_coefficient_at_that_power_factor_microvolt_per_K": {"300 K": -101}}, "gap_of_these_bands_eV": 4.97}, "ground_state": {"method": "r²SCAN+rVV10", "program": "dft", "energy_above_hull_meV_per_atom": 82, "magnetic_order": "none"}, "notes_on_the_results": {"notes": ["The bands are r²SCAN's, corrected by a fit to HSE06's own levels at 46 k-points. Near the edges the fit misses a point that is left out of it by about 3 meV, on average.", "The bands have a gap of 4.97 eV, against a gap of 3.93 eV in r²SCAN with spin–orbit coupling.", "Within 0.3 eV of their bottom, the conduction bands have minima at Γ (one valley) and at Γ (one valley, 0.12 eV higher).", "The values without an axis are for grains of all orientations side by side. It can conduct under 5% as well along c as it does at best, so the coefficient there is of little use.", "The highest power factor is sought among the dopings of 10¹⁷ to 10²¹ per cm³ that give the coefficient the carriers' own sign, and leave the Fermi level within 0.5 eV of the gap. At 300 K its coefficient is under 100 μV/K in size, so the carriers' own conduction of heat would leave a poor thermoelectric.", "The remaining notes are on the crystal's structure and ground state.", "The crystal's relaxation moved far from the starting structure.", "Another structure of this formula, one built by analogy with a form of ZrMo₂O₈, in space group C2/m, lies 20 meV per atom below the crystal."]}, "run_times": {"this_property": ["r²SCAN single point, 2 runs (11 atoms): 5 s (80 k-points) and 13 s (336 k-points) on 4 vCPUs (AMD EPYC).", "r²SCAN single point with band energies, 2 runs (11 atoms, 80 k-points): 7 s (bands at 15 k-points) and 9 s (bands at 52 k-points) on 4 vCPUs (AMD EPYC).", "r²SCAN+SOC single point with band energies, 4 runs (11 atoms, 80 k-points): from 7 s (bands at 7 k-points) to 17 s (bands at 81 k-points) on 16 vCPUs (AMD EPYC), summing to 43 s.", "Gaussian-process model of a hybrid's correction to the bands, 3 runs: 1 to 2 s each on 4 vCPUs (AMD EPYC), summing to 4 s.", "HSE06+SOC single point with band energies, 2 runs (11 atoms, 3×3×3 k-mesh, light settings): 77 s (bands at 17 k-points) and 1.8 min (bands at 22 k-points) on 16 vCPUs (AMD EPYC).", "BoltzTraP2, band interpolation and Boltzmann transport (11 atoms, 12 bands, 116 irreducible k-points): 6 s on 4 vCPUs (AMD EPYC).", "BoltzTraP2, band interpolation and search for valleys (11 atoms, 12 bands, 116 irreducible k-points): 3 s on 4 vCPUs (AMD EPYC).", "Together these used 64 vCPU-minutes."]}}